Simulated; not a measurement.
{"formula": "CH10Cl3MnNO2", "space_group": "P2_1/c", "property": "band gap", "method": {"name": "HSE06, without phonons or spin–orbit coupling", "program": "dft"}, "notes": ["Excitations within a partly filled d shell can absorb light far below this gap.", "Coordinates of k are in the reciprocal axes of the conventional cell.", "The remaining notes are on the crystal's structure and ground state.", "r²SCAN+U+rVV10 can choose the wrong magnetic order, or give one to a crystal that really has none."], "values": {"band_gap_eV": 5.65, "gap_type": "indirect, but nearly direct", "valence_top_at": "zone-boundary point k = (0.5, 0.5, 0)", "conduction_bottom_at": "Γ", "least_direct_gap_eV": 5.66, "least_direct_gap_at": "Γ", "sizes_of_the_largest_moments_within_atomic_spheres_μB": {"Mn": 4.29}}, "structure": {"cell": {"a": 7.688, "b": 8.988, "c": 11.375, "beta": 90.06}, "sites": [["N", "4e", 0.0673, 0.1692, 0.2907], ["H", "4e", 0.0262, 0.6218, 0.2626], ["H", "4e", 0.0845, 0.1833, 0.9337], ["H", "4e", 0.1021, 0.6597, 0.6575], ["H", "4e", 0.1449, 0.086, 0.324], ["H", "4e", 0.0909, 0.6868, 0.0598], ["H", "4e", 0.1434, 0.235, 0.2377], ["H", "4e", 0.3195, 0.0099, 0.05], ["H", "4e", 0.297, 0.6694, 0.8759], ["H", "4e", 0.3389, 0.1744, 0.0917], ["H", "4e", 0.3222, 0.5229, 0.9485], ["Mn", "4e", 0.4659, -0.0045, 0.7513], ["C", "4e", 0.0159, 0.7402, 0.6161], ["O", "4e", 0.3334, 0.0721, 0.12], ["O", "4e", 0.3178, 0.5619, 0.8682], ["Cl", "4e", 0.238, 0.0861, 0.6103], ["Cl", "4e", 0.2383, 0.602, 0.3893], ["Cl", "4e", 0.4896, 0.2533, 0.3508]], "relaxed_in": "r²SCAN+U+rVV10 (U = 1.7 eV on Mn)", "starting_structure": "a calculated one from the Materials Project"}, "ground_state": {"method": "r²SCAN+U+rVV10", "program": "dft", "energy_above_hull_meV_per_atom": 24, "band_gap_eV": 4.74, "magnetic_order": "antiferromagnetic"}, "notes_on_the_results": {"on_the_method": {"known_error": "We have no test on such salts of divalent manganese, and in our tests on ten ionic halides without moments, to which it gave 4 to 6 eV, HSE06 was 1.1 to 2.6 eV narrower than the measured band gap."}}, "run_times": {"this_property": ["HSE06 single point with band energies (72 atoms, 8 k-points, bands at 4 k-points, spin-polarised): 77 s on 32 vCPUs (AMD EPYC)."]}}